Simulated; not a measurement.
{"formula": "Sc2ZnAl2", "space_group": "C2/m", "property": "orbital make-up of the electronic states", "method": {"name": "r²SCAN, with Löwdin's projections of the states", "program": "our DFT code", "known_error": "In our tests on 61 crystals, our DFT code and VASP agreed within 0.05 eV on a centre and 1 point on a share nine times in ten, but another choice of orbitals often changes a share by 10 to 60% of itself, and typically moves a centre by 0.1 eV, or by 0.3 for an early metal's d and 0.7 for a metal's p."}, "notes": ["Our DFT code projects the states on free atoms' orbitals, made orthogonal by Löwdin's method, and our own script averages over energy, so counts and shares are approximate.", "A shell's centre is the mean energy of the middle 80% of its filled states, over all its element's atoms, and its marks are the means around their 10% and 90% points. Its count includes its share of the bonds, so a formally empty shell has one too.", "In our tests against measurement (in arXiv:1505.05245 and arXiv:2007.11150), r²SCAN put the d states of Zn and Cd 1.6 to 3.2 eV too high.", "Energies are from the Fermi level, and states are counted down to −17 eV. A shell may have gaps between its marks, so its centre is a mean and needn't be a level. Weight in a distant band can pull a mark far out, and the centre too.", "Densities of states are of both spins, and are converged to about 5%, except beside narrow peaks and in dips. Those at the Fermi level are averaged over about 0.1 eV, so beside a steep edge they take in its tail.", "The rest of the states lies in shells that aren't named, such as most elements' outer s, or in no orbital, as between the atoms. Most metals' empty p shells aren't projected on, so their neighbours' counts and shares take in part of that weight.", "The d shell of Sc is wide enough to take in part of the neighbours' states, so its weight in the filled states and at the Fermi level can be too high."], "caution": "The crystal's structure or ground state is in some doubt; see the notes after the results.", "values": {"filled_shells": {"Sc 3d": {"electrons_per_atom": 1.9, "centre_eV": -1.41, "lower_mark_eV": -4.6, "upper_mark_eV": -0.2}, "Zn 3d": {"electrons_per_atom": 9.9, "centre_eV": -7.55, "lower_mark_eV": -7.7, "upper_mark_eV": -7.3}, "Al 3p": {"electrons_per_atom": 2.8, "centre_eV": -2.41, "lower_mark_eV": -6.0, "upper_mark_eV": -0.7}}, "states_at_the_fermi_level_per_eV_per_atom": 0.6, "mean_states_per_eV_per_atom_in_ranges_from_the_fermi_level": {"−1.5 to 0 eV": 0.66, "−0.3 to 0 eV": 0.61, "0 to 0.3 eV": 0.62, "0 to 1.5 eV": 0.57}, "shares_at_the_fermi_level_percent": {"Sc 3d": 70, "Al 3p": 18, "Zn 3d": 1, "the rest": 12}, "states_at_the_fermi_level_per_eV_per_atom_of_its_element": {"Sc 3d": 1.04, "Zn 3d": 0.016, "Al 3p": 0.27}}, "structure": {"cell": {"a": 10.101, "b": 4.306, "c": 9.662, "beta": 114.6}, "sites": [["Sc", "4i", 0.0264, 0, 0.3396], ["Sc", "4i", 0.1732, 0, 0.0892], ["Zn", "4i", 0.273, 0, 0.6633], ["Al", "4i", 0.3594, 0, 0.4216], ["Al", "4i", 0.4756, 0, 0.1246]], "relaxed_in": "r²SCAN", "starting_structure": "a calculated one from the Alexandria database"}, "ground_state": {"method": "r²SCAN", "program": "our DFT code", "energy_above_hull_meV_per_atom": 52, "magnetic_order": "antiferromagnetic", "kind_of_order_is_decided_in_this_method": false}, "notes_on_the_results": {"notes": ["Within 1.5 eV of the Fermi level the density of states, per eV and atom and averaged over about 0.1 eV, is highest (0.82) at −1.10 eV. Within 1.5 eV of the Fermi level it is lowest (0.51) at +0.80 eV.", "The remaining notes are on the crystal's structure and ground state.", "The magnetic order is undecided, since the lowest states are too close to rank with confidence. Only some starts reach its moments, and DFT often gives such a metal moments that the real one lacks, so this one's may not be real."]}, "run_times": {"this_property": ["Our DFT code, r²SCAN single point with density of states (20 atoms, 243 k-points, 1,156-point k-mesh for the density of states, spin-polarised): 3.6 min on 16 vCPUs (AMD EPYC)."]}}